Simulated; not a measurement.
{"formula": "AlSiTe3", "space_group": "P-31m", "property": "electric field gradients and quadrupole couplings", "method": {"name": "r²SCAN+rVV10", "program": "dft", "known_error": "In our tests on 74 crystals, 83 quadrupole couplings of various elements lay typically 10% from the measured ones, and within 25% four times in five, though small ones can be far off."}, "notes": ["The gradients are for atoms at rest. Vzz is the tensor's principal value of largest size. A coupling is the size of eQVzz/h, for the isotope's tabulated quadrupole moment Q (Stone, IAEA, INDC(NDS)-0833, 2021).", "Spin–orbit coupling is left out, which can move the gradients at and beside Te. In our tests it moved some heavy elements' by next to nothing, and Bi's in Bi₂Se₃ by over half.", "The remaining notes are on the crystal's structure and ground state.", "The gap in r²SCAN+rVV10 is typically 20 to 30% too narrow, by our tests.", "With spin–orbit coupling a gap in r²SCAN+rVV10 is usually too narrow, so it needn't be nearer the real one than the gap without."], "values": {"sites": {"Al": {"Vzz_1e21_V_per_m2": -0.119, "asymmetry": 0.0, "Vzz_axis": "along c", "isotope": "27Al", "quadrupole_coupling_size_MHz": 0.422, "highest_NQR_line_MHz": 0.126}, "Si": {"Vzz_1e21_V_per_m2": -2.98, "asymmetry": 0.0}, "Te": {"Vzz_1e21_V_per_m2": 35.3, "asymmetry": 0.3}}}, "structure": {"cell": {"a": 6.863, "c": 7.15}, "sites": [["Al", "2c", "1/3", "2/3", 0], ["Si", "2e", 0, 0, 0.1595], ["Te", "6k", 0.3541, 0, 0.2475]], "relaxed_in": "r²SCAN+rVV10", "starting_structure": "a calculated one from the Materials Project"}, "ground_state": {"method": "r²SCAN+rVV10", "program": "dft", "energy_above_hull_meV_per_atom": 0, "magnetic_order": "none"}, "notes_on_the_results": {"notes": ["By Löwdin's projections, Al's p orbital along the axis of Vzz holds 0.65 electrons, and the two across it 0.64 each on average. These counts move charge from anions to cations, so they compare only between sites with like neighbours, and to about 0.03 electron. In our tests an imbalance of under 0.2 electron followed the gradient poorly."]}, "run_times": {"this_property": ["r²SCAN+rVV10 single point with electric field gradients (10 atoms, 150 k-points): 15 s on 4 vCPUs (AMD EPYC).", "r²SCAN+rVV10 single point (10 atoms, 150 k-points): 19 s on 4 vCPUs (AMD EPYC).", "Together these used 2.3 vCPU-minutes."]}}